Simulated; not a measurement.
{"series": "A free film of a compound in the phase polar orthorhombic (Pca2₁) with (111) faces, 5 layers of cations thick, in a 1×2 cell, at its crystal's own lattice, with 3 × (OH⁻ added on the polarisation's positive face and H⁺ added on its negative one) in the cell", "what_changes": "the compound", "about": "These values are gathered from the members' own records, and the series may have further members that aren't given here. A pair of members is compared in the methods that have both. The methods disagree on it if two put it in opposite orders, each by more than any stated margin, and it's otherwise too close to tell if one is within that margin. Signs are counted likewise. A percentage is null where the mean size is within the margin. Agreement between methods doesn't show that they're right.", "quantities": [{"quantity": "the film's energy over the compound's usual crystal, against free H2O at 0 K, in meV per cation", "methods_and_checks": ["Single points, in VASP unless another code is named, on r²SCAN+rVV10 structures that the learned potential PET-MAD searched, at 0 K with static nuclei. One-shot HSE06 is HSE06's energy and levels on r²SCAN+rVV10's orbitals, without self-consistency. It hasn't been checked against measurements. A search with twice the effort, from another seed, found a lower form, by over 0.02 J/m², in 3 of 34 films with an ending or moved ions that keep their phase. The largest gain was 0.09 J/m², or 8% of their mean surface energy. The records give the forms so found, but a film with no such start may have missed as much."], "members": [{"member": "HfO2", "note": "Its faces have over 11 μC/cm² of uncancelled charge.", "r²SCAN+rVV10": 372.7, "r²SCAN": 334.9, "PBEsol": 314.5, "LDA": 338.4, "one-shot HSE06": 330.4}, {"member": "ZrO2", "note": "Its faces have over 11 μC/cm² of uncancelled charge.", "r²SCAN+rVV10": 332.6, "r²SCAN": 297.2, "PBEsol": 289.9, "LDA": 313.5, "one-shot HSE06": 305.3}, {"member": "Hf0.5Zr0.5O2", "note": "Its faces have over 11 μC/cm² of uncancelled charge.", "r²SCAN+rVV10": 352.9, "r²SCAN": 316.3, "PBEsol": 302.7, "LDA": 326.6, "one-shot HSE06": 318.8}], "agreement": {"margin": 3.0, "all methods": {"on_each_member's_sign": {"agree": 3, "disagree": 0}, "on_each_pair's_order": {"agree": 3, "disagree": 0}}, "r²SCAN against r²SCAN+rVV10": {"on_each_member's_sign": {"agree": 3, "disagree": 0}, "on_each_pair's_order": {"agree": 3, "disagree": 0}, "mean_difference": -36.6, "mean_absolute_difference_as_percent_of_the_mean_size": 10.4, "mean_absolute_difference_in_changes_between_members_as_percent_of_their_mean_size": 6.0}, "PBEsol against r²SCAN+rVV10": {"on_each_member's_sign": {"agree": 3, "disagree": 0}, "on_each_pair's_order": {"agree": 3, "disagree": 0}, "mean_difference": -50.4, "mean_absolute_difference_as_percent_of_the_mean_size": 14.3, "mean_absolute_difference_in_changes_between_members_as_percent_of_their_mean_size": 38.7}, "LDA against r²SCAN+rVV10": {"on_each_member's_sign": {"agree": 3, "disagree": 0}, "on_each_pair's_order": {"agree": 3, "disagree": 0}, "mean_difference": -26.6, "mean_absolute_difference_as_percent_of_the_mean_size": 7.5, "mean_absolute_difference_in_changes_between_members_as_percent_of_their_mean_size": 37.9}, "one-shot HSE06 against r²SCAN+rVV10": {"on_each_member's_sign": {"agree": 3, "disagree": 0}, "on_each_pair's_order": {"agree": 3, "disagree": 0}, "mean_difference": -34.6, "mean_absolute_difference_as_percent_of_the_mean_size": 9.8, "mean_absolute_difference_in_changes_between_members_as_percent_of_their_mean_size": 37.4}}}, {"quantity": "the film's gap, in eV", "methods_and_checks": ["Single points, in VASP unless another code is named, on r²SCAN+rVV10 structures that the learned potential PET-MAD searched, at 0 K with static nuclei. One-shot HSE06 is HSE06's energy and levels on r²SCAN+rVV10's orbitals, without self-consistency. The crystals' ionisation energies in HSE06, one-shot or self-consistent, against 9 from photoemission on oxides and GaN: 7% off on average (our mark is 10%), and 3 are too large in size; the changes between them are 71% off (mark 50%), and 24 of 27 go the right way. This missed our marks. A search with twice the effort, from another seed, found a lower form, by over 0.02 J/m², in 3 of 34 films with an ending or moved ions that keep their phase. The largest gain was 0.09 J/m², or 8% of their mean surface energy. The records give the forms so found, but a film with no such start may have missed as much. With hydrogen on the faces, the levels depend on which of several nearly tied arrangements is lowest. In 33 of our first 94 watered films with several forms, those within 0.1 eV of each other differed by over 0.5 eV in the vacuum's step, and by up to 1.9 eV, or 30% of an ionisation energy. One-shot gaps are wider than self-consistent ones by 10% in TiO2, 32% in CeO2, and within 5% of them in our other compounds that had both."], "members": [{"member": "HfO2", "note": "Its faces have over 11 μC/cm² of uncancelled charge.", "r²SCAN+rVV10": 4.04, "one-shot HSE06": 5.18}, {"member": "ZrO2", "note": "Its faces have over 11 μC/cm² of uncancelled charge.", "r²SCAN+rVV10": 3.89, "one-shot HSE06": 5.1}, {"member": "Hf0.5Zr0.5O2", "note": "Its faces have over 11 μC/cm² of uncancelled charge.", "r²SCAN+rVV10": 3.91, "one-shot HSE06": 5.12}], "agreement": {"margin": 0.05, "one-shot HSE06 against r²SCAN+rVV10": {"on_each_member's_sign": {"agree": 3, "disagree": 0}, "on_each_pair's_order": {"agree": 2, "disagree": 0, "too_close_to_tell": 1}, "mean_difference": 1.19, "mean_absolute_difference_as_percent_of_the_mean_size": 30.1, "mean_absolute_difference_in_changes_between_members_as_percent_of_their_mean_size": 46.7}}}, {"quantity": "the energy of the change from the bare film, against free H2O at 0 K, in eV for each pair of charges", "methods_and_checks": ["Single points, in VASP unless another code is named, on r²SCAN+rVV10 structures that the learned potential PET-MAD searched, at 0 K with static nuclei. One-shot HSE06 is HSE06's energy and levels on r²SCAN+rVV10's orbitals, without self-consistency. It hasn't been checked against measurements. A search with twice the effort, from another seed, found a lower form, by over 0.02 J/m², in 3 of 34 films with an ending or moved ions that keep their phase. The largest gain was 0.09 J/m², or 8% of their mean surface energy. The records give the forms so found, but a film with no such start may have missed as much."], "members": [{"member": "HfO2", "note": "Its faces have over 11 μC/cm² of uncancelled charge.", "r²SCAN+rVV10": -2.218, "r²SCAN": -1.971, "PBEsol": -1.922, "LDA": -2.373, "one-shot HSE06": -1.624}, {"member": "ZrO2", "note": "Its faces have over 11 μC/cm² of uncancelled charge.", "r²SCAN+rVV10": -2.08, "r²SCAN": -1.839, "PBEsol": -1.748, "LDA": -2.195, "one-shot HSE06": -1.503}, {"member": "Hf0.5Zr0.5O2", "note": "Its faces have over 11 μC/cm² of uncancelled charge.", "r²SCAN+rVV10": -2.09, "r²SCAN": -1.851, "PBEsol": -1.8, "LDA": -2.23, "one-shot HSE06": -1.524}], "agreement": {"margin": 0.03, "all methods": {"on_each_member's_sign": {"agree": 3, "disagree": 0}, "on_each_pair's_order": {"agree": 2, "disagree": 0, "too_close_to_tell": 1}}, "r²SCAN against r²SCAN+rVV10": {"on_each_member's_sign": {"agree": 3, "disagree": 0}, "on_each_pair's_order": {"agree": 2, "disagree": 0, "too_close_to_tell": 1}, "mean_difference": 0.242, "mean_absolute_difference_as_percent_of_the_mean_size": 11.4, "mean_absolute_difference_in_changes_between_members_as_percent_of_their_mean_size": 5.8}, "PBEsol against r²SCAN+rVV10": {"on_each_member's_sign": {"agree": 3, "disagree": 0}, "on_each_pair's_order": {"agree": 2, "disagree": 0, "too_close_to_tell": 1}, "mean_difference": 0.306, "mean_absolute_difference_as_percent_of_the_mean_size": 14.4, "mean_absolute_difference_in_changes_between_members_as_percent_of_their_mean_size": 30.4}, "LDA against r²SCAN+rVV10": {"on_each_member's_sign": {"agree": 3, "disagree": 0}, "on_each_pair's_order": {"agree": 2, "disagree": 0, "too_close_to_tell": 1}, "mean_difference": -0.137, "mean_absolute_difference_as_percent_of_the_mean_size": 6.4, "mean_absolute_difference_in_changes_between_members_as_percent_of_their_mean_size": 29.0}, "one-shot HSE06 against r²SCAN+rVV10": {"on_each_member's_sign": {"agree": 3, "disagree": 0}, "on_each_pair's_order": {"agree": 2, "disagree": 0, "too_close_to_tell": 1}, "mean_difference": 0.579, "mean_absolute_difference_as_percent_of_the_mean_size": 27.2, "mean_absolute_difference_in_changes_between_members_as_percent_of_their_mean_size": 20.3}}}, {"quantity": "the vacuum's level beside the polarisation's negative face, over that beside its positive one, in eV", "methods_and_checks": ["Single points, in VASP unless another code is named, on r²SCAN+rVV10 structures that the learned potential PET-MAD searched, at 0 K with static nuclei. One-shot HSE06 is HSE06's energy and levels on r²SCAN+rVV10's orbitals, without self-consistency. It hasn't been checked against measurements. A search with twice the effort, from another seed, found a lower form, by over 0.02 J/m², in 3 of 34 films with an ending or moved ions that keep their phase. The largest gain was 0.09 J/m², or 8% of their mean surface energy. The records give the forms so found, but a film with no such start may have missed as much. With hydrogen on the faces, the levels depend on which of several nearly tied arrangements is lowest. In 33 of our first 94 watered films with several forms, those within 0.1 eV of each other differed by over 0.5 eV in the vacuum's step, and by up to 1.9 eV, or 30% of an ionisation energy."], "members": [{"member": "HfO2", "note": "Its faces have over 11 μC/cm² of uncancelled charge.", "r²SCAN+rVV10": -1.0, "r²SCAN": -1.0, "PBEsol": -0.91, "LDA": -0.9}, {"member": "ZrO2", "note": "Its faces have over 11 μC/cm² of uncancelled charge.", "r²SCAN+rVV10": -0.66, "r²SCAN": -0.66, "PBEsol": -0.6, "LDA": -0.61}, {"member": "Hf0.5Zr0.5O2", "note": "Its faces have over 11 μC/cm² of uncancelled charge.", "r²SCAN+rVV10": -0.79, "r²SCAN": -0.79, "PBEsol": -0.72, "LDA": -0.72}], "agreement": {"margin": 0.05, "all methods": {"on_each_member's_sign": {"agree": 3, "disagree": 0}, "on_each_pair's_order": {"agree": 3, "disagree": 0}}, "r²SCAN against r²SCAN+rVV10": {"on_each_member's_sign": {"agree": 3, "disagree": 0}, "on_each_pair's_order": {"agree": 3, "disagree": 0}, "mean_difference": 0.0, "mean_absolute_difference_as_percent_of_the_mean_size": 0.0, "mean_absolute_difference_in_changes_between_members_as_percent_of_their_mean_size": 0.0}, "PBEsol against r²SCAN+rVV10": {"on_each_member's_sign": {"agree": 3, "disagree": 0}, "on_each_pair's_order": {"agree": 3, "disagree": 0}, "mean_difference": 0.0733, "mean_absolute_difference_as_percent_of_the_mean_size": 9.0, "mean_absolute_difference_in_changes_between_members_as_percent_of_their_mean_size": 8.8}, "LDA against r²SCAN+rVV10": {"on_each_member's_sign": {"agree": 3, "disagree": 0}, "on_each_pair's_order": {"agree": 3, "disagree": 0}, "mean_difference": 0.0733, "mean_absolute_difference_as_percent_of_the_mean_size": 9.0, "mean_absolute_difference_in_changes_between_members_as_percent_of_their_mean_size": 14.7}}}, {"quantity": "the polar shift in the film's middle, as a percentage of the crystal's", "methods_and_checks": ["Single points, in VASP unless another code is named, on r²SCAN+rVV10 structures that the learned potential PET-MAD searched, at 0 K with static nuclei. One-shot HSE06 is HSE06's energy and levels on r²SCAN+rVV10's orbitals, without self-consistency. It hasn't been checked against measurements. A search with twice the effort, from another seed, found a lower form, by over 0.02 J/m², in 3 of 34 films with an ending or moved ions that keep their phase. The largest gain was 0.09 J/m², or 8% of their mean surface energy. The records give the forms so found, but a film with no such start may have missed as much. With hydrogen on the faces, the levels depend on which of several nearly tied arrangements is lowest. In 33 of our first 94 watered films with several forms, those within 0.1 eV of each other differed by over 0.5 eV in the vacuum's step, and by up to 1.9 eV, or 30% of an ionisation energy."], "members": [{"member": "HfO2", "note": "Its faces have over 11 μC/cm² of uncancelled charge.", "r²SCAN+rVV10": 123.0}, {"member": "ZrO2", "note": "Its faces have over 11 μC/cm² of uncancelled charge.", "r²SCAN+rVV10": 127.0}, {"member": "Hf0.5Zr0.5O2", "note": "Its faces have over 11 μC/cm² of uncancelled charge.", "r²SCAN+rVV10": 128.0}]}]}